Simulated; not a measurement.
{"formula": "Sc2MnPt9", "space_group": "P4/mmm", "property": "magnetic moments under pressure", "method": {"name": "r²SCAN, from cells of slightly less and more volume with the shape and atoms relaxed, at 0 K", "program": "dft", "known_error": "In our tests of r²SCAN on three strongly magnetic metals, the net moment's fall with pressure was within 12% of the measured one in two of them, but three times too small in YFe₂, and in 29 crystals whose d ln m/d ln V was 1 or more, another meta-GGA found no magnetic order in half, and typically differed by a factor of two in the rest."}, "notes": ["The values leave out spin–orbit coupling.", "The remaining notes are on the crystal's structure and ground state.", "r²SCAN can give a metal moments that are too large, or that the real one lacks, and can choose the wrong order."], "caution": "The crystal's structure or ground state is in some doubt; see the notes after the results.", "structure": {"cell": {"a": 3.956, "c": 11.878}, "sites": [["Sc", "2g", 0, 0, 0.3309], ["Mn", "1a", 0, 0, 0], ["Pt", "1c", 0.5, 0.5, 0], ["Pt", "2e", 0, 0.5, 0.5], ["Pt", "2h", 0.5, 0.5, 0.332], ["Pt", "4i", 0, 0.5, 0.1634]], "relaxed_in": "r²SCAN", "starting_structure": "a calculated one from the Alexandria database"}, "values": {"log_moment_slope_with_log_volume": 0.55, "hydrostatic_bulk_modulus_GPa": 220}, "ground_state": {"method": "r²SCAN", "program": "dft", "energy_above_hull_meV_per_atom": 7, "magnetic_order": "ferromagnetic", "kind_of_order_is_decided_in_this_method": false}, "notes_on_the_results": {"notes": ["With 2% less and more volume (steps of 0.02 in ln V), and the shape and atoms relaxed, in the same magnetic order, the pressure changes by +4.62 and −4.17 GPa, which is a bulk modulus of 220 GPa. Each 1% of volume changes a by 0.34% and c by 0.32%.", "The integral of the spin density's size, which is 0.45 μB per atom, changes by −1.09% when squeezed and by +1.12% when stretched, so d ln m/d ln V is 0.55. The net moment changes by −0.064 and +0.067 μB per formula unit.", "The remaining notes are on the crystal's structure and ground state.", "The magnetic order is undecided, since the lowest states are too close to rank with confidence."]}, "run_times": {"this_property": ["r²SCAN relaxation in a fixed cell, 5 runs (12 atoms, 486 k-points, spin-polarised): from 14 s (1 step) to 27 s (3 steps) on 16 vCPUs (AMD EPYC), summing to 1.7 min."]}}